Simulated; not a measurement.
{"formula": "Sr2CoPtO6", "space_group": "P2_1/c", "property": "orbital make-up of the electronic states", "method": {"name": "r²SCAN+U (U = 2.3 eV on Co), with Löwdin's projections of the states", "program": "our DFT code", "known_error": "In our tests on eleven compounds of Cr to Ni, VASP's U, which acts on other orbitals than our DFT code's, gave the d states 1 to 9 points more of the valence edge, in one made the lowest empty state another band's, and moved the d states' centre up by up to 0.4 eV and the anion's p down by up to 0.6 in the five where those were compared, while another choice of orbitals often changes a share by 10 to 60% of itself."}, "notes": ["Our DFT code projects the states on free atoms' orbitals, made orthogonal by Löwdin's method, and our own script averages over energy, so counts and shares are approximate.", "A shell's centre is the mean energy of the middle 80% of its filled states, over all its element's atoms, and its marks are the means around their 10% and 90% points. Its count includes its share of the bonds, so a formally empty shell has one too.", "What a shell has below the lowest energy that is counted, as in the 2s bands of N, O and F, is left out, so its count can be short.", "Energies are from the Fermi level, and states are counted down to −12 eV. A shell may have gaps between its marks, so its centre is a mean and needn't be a level. Weight in a distant band can pull a mark far out, and the centre too.", "The U lowers the filled states of the shell that it acts on and raises the empty ones, so these figures depend on its size.", "Densities of states are of both spins, and are converged to about 5%, except beside narrow peaks and in dips. Those at the Fermi level are averaged over about 0.1 eV, so beside a steep edge they take in its tail.", "The rest of the states lies in shells that aren't named, such as most elements' outer s, or in no orbital, as between the atoms. Most metals' empty p shells aren't projected on, so their neighbours' counts and shares take in part of that weight.", "The empty d shell of Sr is projected on for the shares, and not for the counts.", "The d shell of Sr is wide enough to take in part of the neighbours' states, so its weight at the Fermi level can be too high.", "These states are calculated without spin–orbit coupling, which would split Pt 5d.", "The remaining notes are on the crystal's structure and ground state.", "The magnetic orders were compared without spin–orbit coupling, which is strong on Pt, and can change which is lowest.", "r²SCAN+U can choose the wrong magnetic order, or give one to a crystal that really has none."], "caution": "The crystal's structure or ground state is in some doubt; see the notes after the results.", "structure": {"cell": {"a": 5.638, "b": 5.606, "c": 9.494, "beta": 126.03}, "sites": [["Sr", "4e", 0.2512, 0.021, 0.7499], ["Co", "2a", 0, 0, 0], ["Pt", "2d", 0.5, 0, 0.5], ["O", "4e", 0.1939, 0.0057, 0.2451], ["O", "4e", 0.2538, 0.7192, 0.027], ["O", "4e", 0.3098, 0.2253, 0.0277]], "relaxed_in": "r²SCAN+U (U = 2.3 eV on Co)", "starting_structure": "a calculated one from the Alexandria database"}, "values": {"filled_shells": {"Co 3d": {"electrons_per_atom": 6.8, "centre_eV": -5.16, "lower_mark_eV": -7.4, "upper_mark_eV": -1.6}, "Pt 5d": {"electrons_per_atom": 7.3, "centre_eV": -4.69, "lower_mark_eV": -6.9, "upper_mark_eV": -0.5}, "O 2p": {"electrons_per_atom": 5.1, "centre_eV": -2.88, "lower_mark_eV": -6.3, "upper_mark_eV": -0.8}}, "states_at_the_fermi_level_per_eV_per_atom": 0.38, "mean_states_per_eV_per_atom_in_ranges_from_the_fermi_level": {"−1.5 to 0 eV": 0.69, "−0.3 to 0 eV": 0.39, "0 to 0.3 eV": 0.32, "0 to 1.5 eV": 0.23}, "shares_at_the_fermi_level_percent": {"O 2p": 58, "Pt 5d": 32, "Co 3d": 4, "Sr 4d": 3, "the rest": 3}, "states_at_the_fermi_level_per_eV_per_atom_of_its_element": {"Sr 4d": 0.055, "Co 3d": 0.14, "Pt 5d": 1.24, "O 2p": 0.37}}, "ground_state": {"method": "r²SCAN+U", "program": "our DFT code", "energy_above_hull_meV_per_atom": 26, "magnetic_order": "ferromagnetic", "kind_of_order_is_decided_in_this_method": false}, "notes_on_the_results": {"notes": ["Within 1.5 eV of the Fermi level the density of states, per eV and atom and averaged over about 0.1 eV, is highest (1.10) at the lower end of that range. Within 1.5 eV of the Fermi level it is lowest (0.005) at +0.50 eV.", "The remaining notes are on the crystal's structure and ground state.", "The electrons with a U may settle in several states, and this is the lowest that a search found in this cell.", "The crystal comes out as a metal with its U, which suits insulators: a U favours moments, and an order of charges or orbitals that would open a gap can be missed."]}, "run_times": {"this_property": ["Our DFT code, r²SCAN+U single point with density of states, 2 runs (20 atoms, 245 k-points, 1,296-point k-mesh for the density of states, spin-polarised): 2.5 to 6.0 min each on 16 vCPUs (AMD EPYC).", "Of these, the runs added for the analysis of the shells (methods run: r²SCAN+U) used 41 vCPU-minutes.", "Of these, the runs added for the analysis of the Fermi level (methods run: r²SCAN+U) used 96 vCPU-minutes.", "A calculation may also rest on runs that weren't added for it."]}}